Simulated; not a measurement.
{"property": "migration barrier of a dopant or an impurity", "host": "AlN", "host_structure": "wurtzite", "guest": "Ar", "defect": "interstitial Ar", "charge": 0, "unpaired_electrons": 0, "choice_of_charge": "Only this charge was tried. It needn't be the stable one at a given Fermi level.", "definition": "The highest point of the lowest path that was found on which the guest can travel without end in at least one direction, counted from the defect's lowest form (a form is a relaxed local minimum), at a fixed charge and spin. As for diffusion in equilibrium, the path needn't pass through that form, though a guest that starts there has to get out of it first. The guest may take a host atom's site while that atom stays beside it (within 3.3 Å for the lowest form, unless the path has a lower one, and about 4.7 Å on the way, or 0.3 Å more in the larger cell). It leaves out the energy to form the defect, and any trapping at others.", "method": "Plane-wave PAW DFT in our DFT code, on the host's r²SCAN lattice, with the supercell fixed and all atoms free. Forms were relaxed from many starts and joined by climbing-image elastic bands, in r²SCAN at 420 eV, in 96 sites with one mean-value k-point. The search then went on from its low forms and hops in 300 sites with the Γ point. In all it took 74 relaxations and 49 bands in r²SCAN. r²SCAN's barrier is from single points on the deciding structures, at 520 eV with one mean-value k-point. HSE06's adds to each of those the change from r²SCAN to HSE06 in the 96-site cell, where both relaxed the forms and the bands. HSE06 had no search of its own. The barrier has no spin polarisation. Single points at 420 eV, with the searches' k-points, then tested the lowest form and the highest saddle against r²SCAN's triplet and, if that lay under 2.5 eV above, against a start with opposite spins. Warnings about magnetism can come from those. There is no zero-point, thermal, spin–orbit or added dispersion term.", "known_errors": "Against measured barriers of interstitials, r²SCAN missed 13 in covalent semiconductors, mostly silicon, by 0.11 eV on average (at worst 0.75 too low); 5 of H, Li and He in TiO₂, SnO₂ and In₂O₃ by 0.42 eV on average (at worst 1.15 too low); and 10 loosely measured ones, most in nitrides, by 0.43 eV on average (at worst 1.15 too low). HSE06 did about as well. None was of a halogen or in HfO₂, ZrO₂ or Al₂O₃, and a measured barrier can include trapping or be along a harder direction. The search can miss a lower form or path. A second one, with other random starts and twice the effort, moved 3 of 97 barriers by over 0.1 eV. VASP, on the same structures, came within 0.02 eV of 18 r²SCAN barriers of closed-shell defects in hosts with a gap, on average, and 0.11 at worst.", "doubts": ["Some of these results are doubtful; see the notes after them."], "migration_barrier_eV": {"r2SCAN": 1.52, "HSE06": 1.48}, "r2SCAN_barrier_is_for_travel": "within the (0 0 1) plane", "directions": {"about": "These are r²SCAN's as relaxed, and those by extent count from form A. Directions and planes are in the conventional cell, and stand for their equivalents, which together may span more dimensions than one path does. All but the lowest had a lighter search, and so are upper bounds.", "r2SCAN_barriers_by_extent_of_travel_eV": {"within the (0 0 1) plane": 1.51, "in all three dimensions": 2.83}}, "path": {"about": "Structures and energies here are r²SCAN's as relaxed, before the final single points, and energies count from form A. A letter stands for all of a form's copies by symmetry, and a hop may be taken either way. Up to five of the lowest forms are listed, with those on the path. Other atoms than those named may lie well off their sites.", "forms": {"A": {"r2SCAN_energy_eV": 0.0, "is": "Ar 0.9 Å from a site of Al, with a displaced Al atom 2.0 Å from it. Nearest to the guest are 1 Al at 2.04 Å and 1 N at 2.18 Å."}, "B": {"r2SCAN_energy_eV": 1.51, "is": "Ar between the sites. Nearest to the guest are 3 Al at 2.34 to 2.38 Å, 6 N at 2.38 to 2.72 Å, 1 Al at 2.58 Å and at least 2 Al at 2.83 Å."}, "C": {"r2SCAN_energy_eV": 1.63, "is": "Ar 0.9 Å from a site of N, with a displaced N atom 2.2 Å from it. Nearest to the guest are 1 Al at 2.06 Å, 1 N at 2.24 Å, 2 Al at 2.56 Å and 1 N at 2.57 Å."}, "D": {"r2SCAN_energy_eV": 2.14, "is": "Ar between the sites. Nearest to the guest are 3 Al at 2.15 Å, 6 N at 2.28 to 2.43 Å and at least 3 Al at 2.54 Å."}}, "hops": [{"hop": 1, "between": ["A", "B"], "largest_moves": "Ar by 1.6 Å", "r2SCAN_energies_along_it_eV": [0.0, 0.08, 0.26, 1.05, 1.46, 1.51], "is_the_highest": true}], "a_sequence_of_hops_that_repeats": [1, 1], "at_the_highest_saddle": "Nearest to the guest are 3 Al at 2.34 to 2.38 Å, 6 N at 2.38 to 2.72 Å, 1 Al at 2.58 Å and at least 2 Al at 2.83 Å."}, "r2SCAN_as_relaxed_by_sites_in_the_supercell_eV": {"96": 1.05, "300": 1.51, "96, for the larger cell's form and saddle": 1.05}, "structures": {"about": "The cells are the host's r²SCAN ones. The atoms are those within 4.5 Å of the guest, in Å from it, as r²SCAN relaxed them. The saddle needn't lie beside the lowest form.", "space_group": "P6_3mc (186)", "conventional_cell_ang": [[3.107, 0.0, 0.0], [-1.553, 2.69, 0.0], [0.0, 0.0, 4.978]], "supercell_ang": [[0.0, 0.0, 14.935], [15.533, 0.0, 0.0], [-7.767, 13.452, 0.0]], "lowest_form": ["Ar 0.00 0.00 0.00", "Al -0.01 0.00 -2.04", "N -0.01 0.00 2.18", "N 1.63 -0.94 -1.75", "N -1.64 -0.94 -1.75", "N -0.01 1.89 -1.75", "Al 1.59 -0.92 1.89", "Al -1.60 -0.92 1.89", "Al -0.01 1.84 1.89", "N 1.54 -2.62 1.01", "N 3.04 -0.02 1.01", "Al 1.55 -2.65 -0.93", "Al 3.07 -0.02 -0.93", "N -1.55 -2.62 1.01", "N 1.50 2.65 1.01", "Al -1.56 -2.65 -0.92", "Al 1.52 2.68 -0.92", "N -3.05 -0.02 1.01", "N -1.51 2.65 1.01", "Al -3.08 -0.02 -0.92", "Al -1.53 2.68 -0.92", "N -0.01 -3.56 -1.50", "N 3.08 1.79 -1.50", "N -3.09 1.79 -1.50", "Al -0.01 -3.55 1.61", "Al 3.07 1.78 1.61", "Al -3.08 1.78 1.61", "N -0.01 0.00 -3.95", "Al -0.01 0.00 4.04", "Al 1.70 -0.98 -3.60", "Al -1.71 -0.98 -3.60", "Al -0.01 1.98 -3.60", "N 1.70 -0.98 3.76", "N -1.71 -0.98 3.76", "N -0.01 1.97 3.76"], "highest_saddle": ["Ar 0.00 0.00 0.00", "Al 1.10 -0.63 1.97", "Al -0.48 -1.49 -1.78", "Al 1.06 1.17 -1.78", "N 1.22 -0.70 -1.93", "N -0.53 -1.53 1.82", "N 1.06 1.23 1.81", "Al -2.09 1.21 -0.90", "N -2.09 1.21 1.05", "N -2.10 -0.57 -1.62", "N -0.55 2.11 -1.62", "Al -2.11 -0.58 1.79", "Al -0.54 2.12 1.79", "N 2.54 -1.46 1.01", "Al 2.60 -1.50 -0.93", "N -0.50 -3.31 -1.56", "N 2.62 2.10 -1.56", "Al -0.52 -3.33 1.75", "Al 2.63 2.12 1.75", "Al -3.59 -1.48 -0.88", "Al 1.16 -0.66 -3.76", "Al -0.50 3.86 -0.88", "N -3.60 -1.48 1.03", "N -0.52 3.87 1.03", "N 1.12 -0.64 3.83", "Al -2.18 -0.55 -3.51", "Al -0.61 2.17 -3.51", "N -0.55 -1.53 -3.92", "N 1.05 1.25 -3.92", "Al -0.55 -1.54 3.95", "Al 1.06 1.25 3.95", "N -2.18 -0.53 3.68", "N -0.62 2.16 3.67", "Al 1.04 -4.17 -0.87", "Al 4.14 1.19 -0.87", "N 1.03 -4.18 1.03", "N 4.13 1.21 1.03", "N -3.63 2.10 -1.48", "N 2.60 -3.30 -1.49", "N 4.16 -0.60 -1.49", "Al 2.58 -3.27 1.62", "Al 4.12 -0.59 1.62"]}, "notes_on_the_results": {"doubts": ["r²SCAN's barrier changed by +0.46 eV from the smaller supercell to the larger, so it may not be converged in the cell's size."]}, "warnings_in_any_run_including_those_set_aside": {"cutoff_below_recommended": "The cutoff of 420 eV is below the recommended 510 eV.", "neb_end_point": "The last end point is at least 0.850 eV higher than another geometry on the same side of the energy maximum, so the barrier from this end point is underestimated.", "lost_moment": "An atom or the cell lost its initial magnetic moment.", "barrier_in_doubt": "The path is highest at an end point, so it has no barrier, to the accuracy of force_tolerance."}, "run_times": ["a first look at one charge, with several r²SCAN relaxations side by side, in our DFT code (97 atoms): 144 s on 16 vCPUs (AMD EPYC).", "a stretch of the search, which is many r²SCAN relaxations and elastic bands, in our DFT code, 3 runs (97 to 301 atoms): 1,119 to 2,779 s each on 16 vCPUs (AMD EPYC).", "r²SCAN single point, in our DFT code, 2 runs (97 atoms): 16 to 25 s each on 16 vCPUs (AMD EPYC).", "r²SCAN single point, at the higher cutoff and on the finer mesh, in our DFT code, 2 runs (301 atoms): 43 to 47 s each on 16 vCPUs (AMD EPYC).", "relaxations in r²SCAN and then in HSE06, in our DFT code (97 atoms): 91 s on 16 vCPUs (AMD EPYC).", "elastic bands in r²SCAN and then in HSE06, with their ends' relaxations, in our DFT code (97 atoms): 196 s on 16 vCPUs (AMD EPYC).", "HSE06 single point, in our DFT code (97 atoms): 46 s on 16 vCPUs (AMD EPYC).", "r²SCAN single points that test a closed shell against spin-polarised states, in our DFT code, 3 runs (97 to 301 atoms): 40 to 124 s each on 16 vCPUs (AMD EPYC)."]}